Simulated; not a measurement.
{"formula": "Ti3Mn2Pt", "space_group": "P4/mmm", "property": "relaxed structure and formation energy", "method": {"name": "r²SCAN", "program": "dft", "known_error": "On alloys and other crystals with few anions or none in our tests, it missed measured formation enthalpies by 0.05 eV per atom and volumes by 1.5% on average. Its competing phases and elements may have used any of our builds. Put on one zero, their energies agreed within 0.13 meV per atom in nine of ten, but about one magnetic run in fifty ended in another state."}, "notes": ["A learned potential took the relaxation's first steps, and DFT finished it. No distortion of lower symmetry was looked for, except any that an order of spins or orbitals brings, so the crystal may be unstable against one.", "In our tests the cohesive energies of 22 transition metals missed by 0.4 eV per atom on average, and a compound carries its elements' errors in proportion.", "The states at the Fermi level are averaged over about 0.1 eV.", "A label such as Ti1 counts that element's sites, in the structure's order.", "The formation energy is relative to ω-Ti (lower in r²SCAN than its usual form), antiferromagnetic δ-Mn (lower in r²SCAN than its usual form) and fcc Pt.", "Our list of phases has no other structure of this formula, so none was compared."], "values": {"formation_energy_eV_per_atom": -0.463, "energy_above_hull_meV_per_atom": 15, "cohesive_energy_eV_per_atom": 4.83, "band_gap_eV": 0.0, "states_at_fermi_level_per_eV_per_atom": 0.27, "unenhanced_sommerfeld_coefficient_mJ_per_K2_per_mol_of_atoms": 0.63, "density_g_per_cm3": 8.97, "volume_Å3_per_atom": 13.83, "magnetic_order": "none", "formation_energy_with_spin_orbit_eV_per_atom": -0.46, "band_gap_with_spin_orbit_eV": 0.0, "states_at_fermi_level_with_spin_orbit_per_eV_per_atom": 0.28, "dimensions_of_bonding": 3, "is_polar": false, "nearest_neighbours_Å": {"Ti–Mn": 2.52, "Ti–Pt": 2.73}, "neighbours": {"Ti1": "8 Mn at 2.62 Å and 6 Ti (2 at 2.85 and 4 at 3.02 Å)", "Ti2": "4 Mn at 2.52 Å, 4 Pt at 2.73 Å and 6 Ti (1 at 2.85, 4 at 3.02 and 1 at 3.39 Å)", "Mn": "8 Ti (4 at 2.52 and 4 at 2.62 Å), 5 Mn (4 at 3.02 and 1 at 3.04 Å) and 1 Pt at 3.02 Å", "Pt": "8 Ti at 2.73 Å, 4 Pt at 3.02 Å and 2 Mn at 3.02 Å"}, "lowest_mixture_of_other_formulas": [{"formula": "Ti3Pt", "space_group": "Pm-3n", "share_of_atoms": 0.444, "formation_energy_eV_per_atom": -0.694, "structure_is_from": "the Materials Project"}, {"formula": "TiMn2", "space_group": "P6_3/mmc", "share_of_atoms": 0.333, "formation_energy_eV_per_atom": -0.134, "structure_is_from": "the Materials Project"}, {"formula": "TiMn2Pt", "space_group": "P4/mmm", "share_of_atoms": 0.222, "formation_energy_eV_per_atom": -0.561, "structure_is_from": "our own calculations"}], "energy_above_that_mixture_meV_per_atom": 15}, "structure": {"cell": {"a": 3.022, "c": 9.089}, "sites": [["Ti", "1a", 0, 0, 0], ["Ti", "2g", 0, 0, 0.3136], ["Mn", "2h", 0.5, 0.5, 0.1673], ["Pt", "1d", 0.5, 0.5, 0.5]], "relaxed_in": "r²SCAN", "before_relaxation": {"source": "a calculated one from the Open Quantum Materials Database", "space_group": "P4/mmm", "cell": {"a": 3.026, "c": 9.101}, "sites": [["Ti", "1a", 0, 0, 0], ["Ti", "2g", 0, 0, 0.313], ["Mn", "2h", 0.5, 0.5, 0.167], ["Pt", "1d", 0.5, 0.5, 0.5]]}}, "notes_on_the_results": {"notes": ["The values with spin–orbit coupling rest on a further run, with no atom moved. All the others leave it out. The coupling's change in the states at the Fermi level is only rough, above all near a band's edge, since its tetrahedra aren't corrected for the bands' curvature.", "The hull is built from a list of measured and predicted phases of these elements, in the same method. Most of those were relaxed by a learned potential and then loosely by DFT, which in a few left the potential's cell as it was. Where a further search of such a phase's structure and magnetic order ended lower and lowers the hull, that result counts.", "The relaxed crystal is itself among the listed phases, one from OQMD.", "No lower state came from starting with parallel or opposed spins.", "Its electrons could fill whole bands, but these overlap the next by at least 0.87 eV."]}, "run_times": {"relaxation_and_ground_state": ["The learned potential PET-OMat, first guess at the structure, which DFT may not use (6 atoms): 13 s on 4 vCPUs (Intel Xeon).", "r²SCAN single point, 16 runs: from 8 s (6 atoms, 486 k-points, light settings) to 39 s (12 atoms, 324 k-points, spin-polarised, light settings) on 4 vCPUs (AMD EPYC), summing to 4.9 min.", "r²SCAN single point, 2 runs (12 atoms, 400 k-points, spin-polarised, light settings): 16 s each on 16 vCPUs (AMD EPYC).", "r²SCAN relaxation (6 atoms, 432 k-points, 5 steps): 14 s on 4 vCPUs (AMD EPYC).", "r²SCAN relaxation, 3 runs (6 atoms): from 8 s (1,024 k-points, 5 steps) to 36 s (392 k-points, spin-polarised, 13 steps) on 16 vCPUs (AMD EPYC), summing to 64 s.", "r²SCAN single point, 4 runs (spin-polarised, light settings): from 31 s (6 atoms, 486 k-points) to 54 s (12 atoms, 243 k-points) on 4 vCPUs (AMD EPYC), summing to 2.8 min.", "r²SCAN single point with band energies (6 atoms, 486 k-points, bands at 234 k-points): 21 s on 4 vCPUs (AMD EPYC).", "r²SCAN single point with density of states (6 atoms, 200 k-points, 1,600-point k-mesh for the density of states): 11 s on 4 vCPUs (AMD EPYC).", "r²SCAN+SOC single point with density of states (6 atoms, 200 k-points, 1,600-point k-mesh for the density of states): 13 s on 16 vCPUs (AMD EPYC).", "Together these used 64 vCPU-minutes."]}}